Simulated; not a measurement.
{"material": "amorphous Si₆₈Al₂₆Ca₆ oxynitride with 45% N", "nominal_atomic_percent": {"Al": 10.49, "Ca": 2.42, "N": 26.84, "O": 32.8, "Si": 27.45}, "how_its_cells_were_made": "The learned potential PET-MAD-S 1.6 cooled 6 melts of about 98 atoms (starting temperature 4000 to 4400 K) at 87 to 97 K/ps, with its pressure corrected to DFT's, to 45% of their starting temperature, and then to 300 K in a few ps. VASP, in r²SCAN+rVV10 without spin, then relaxed each glass's atoms and volume at 0 K. Springs kept the hot anions from pairing. So fast a quench leaves more disorder than a real glass has, and the composition may really crystallise or unmix.", "cell": "Number 3 of 6. One cell's values scatter about the glass's.", "atoms_in_the_cell": {"Al": 10, "Ca": 2, "N": 26, "O": 32, "Si": 27}, "structure": {"method": "A learned potential's quench, last relaxed in r²SCAN+rVV10 by our DFT code.", "cubic_cell_side_angstrom": 10.355, "positions_angstrom": {"Al": [[4.39, 0.28, 0.31], [6.93, 6.69, 10.31], [8.0, 9.16, 1.72], [2.53, 0.61, 7.05], [1.44, 4.15, 7.84], [10.01, 7.14, 2.23], [10.26, 2.85, 1.9], [10.29, 0.97, 5.09], [2.85, 0.51, 3.79], [3.99, 3.19, 8.88]], "Ca": [[9.66, 1.45, 8.05], [7.11, 4.09, 1.76]], "N": [[3.47, 9.43, 6.78], [8.72, 6.73, 3.5], [7.78, 0.56, 1.45], [1.52, 0.29, 8.61], [9.83, 8.75, 8.45], [2.03, 7.81, 8.41], [6.67, 8.64, 2.87], [7.91, 5.26, 9.6], [3.05, 6.65, 6.2], [8.63, 7.57, 6.18], [6.01, 5.9, 4.1], [0.5, 5.4, 8.8], [2.51, 6.62, 0.25], [1.99, 3.89, 5.92], [4.34, 9.83, 4.24], [8.12, 5.04, 5.67], [6.01, 6.13, 6.98], [4.62, 4.42, 6.08], [6.73, 3.11, 5.51], [3.99, 6.73, 2.14], [0.39, 5.53, 5.16], [0.61, 1.3, 0.89], [6.63, 0.96, 3.83], [4.89, 3.99, 2.44], [9.79, 2.69, 5.82], [3.16, 4.98, 8.36]], "O": [[0.65, 3.26, 3.47], [7.79, 8.34, 0.13], [9.43, 0.65, 3.63], [9.9, 4.03, 0.68], [1.75, 0.92, 5.38], [3.91, 9.0, 0.2], [6.01, 8.48, 5.82], [9.74, 8.97, 2.03], [3.11, 5.21, 3.94], [4.91, 0.4, 1.92], [8.58, 2.79, 2.65], [5.66, 0.63, 6.35], [1.22, 6.61, 2.7], [1.66, 9.96, 2.88], [3.27, 1.86, 10.09], [6.91, 6.3, 1.66], [5.74, 0.84, 9.76], [1.12, 2.76, 8.84], [9.56, 10.28, 6.31], [3.44, 2.23, 7.38], [7.11, 8.4, 8.16], [8.16, 0.28, 9.22], [5.25, 6.85, 9.94], [1.13, 9.1, 0.36], [9.74, 6.63, 0.6], [5.63, 3.7, 8.91], [2.32, 4.34, 1.6], [4.25, 2.14, 4.88], [0.93, 8.38, 6.08], [7.57, 2.68, 10.21], [8.12, 3.19, 7.79], [2.85, 1.97, 2.75]], "Si": [[4.86, 9.61, 5.83], [1.98, 6.24, 9.1], [7.23, 3.81, 9.03], [4.04, 7.42, 0.51], [9.8, 8.71, 6.7], [3.39, 3.36, 2.33], [6.95, 7.57, 6.76], [8.28, 9.01, 9.07], [2.42, 8.11, 6.8], [7.03, 6.98, 3.16], [1.6, 1.53, 9.84], [7.21, 1.09, 10.33], [0.68, 10.03, 1.63], [4.3, 5.71, 7.1], [5.88, 1.72, 5.14], [9.13, 6.27, 5.09], [4.63, 5.54, 3.16], [3.58, 3.14, 5.95], [2.14, 5.59, 5.21], [1.08, 9.04, 9.12], [0.46, 3.77, 4.96], [8.08, 1.28, 2.97], [9.65, 5.3, 10.06], [5.63, 10.0, 3.15], [8.26, 3.45, 6.13], [6.29, 4.92, 5.59], [2.41, 6.03, 1.81]]}}, "density": {"method": "The volume that VASP's r²SCAN+rVV10 gave after the learned potential's quench.", "known_error": "It was 4% from the measured density (root mean square) in 45 oxide glasses and dense films.", "g_per_cm3": 2.97}, "thermal_conductivity": {"method": "Calculated by the harmonic theory of Allen and Feldman, in r²SCAN+rVV10 without spin, by our plane-wave PAW DFT code. That relaxed the cell's atoms again at its volume, to 0.003 eV/Å, and found its force constants by perturbation theory, at 500 eV and Γ. They were interpolated to 4×4×4 wavevectors, with the long-ranged forces of the Born charges. A mode's diffusivity sums its couplings to the others by the heat flux, and we gave that sum's delta function a Gaussian's standard deviation of 1.7 meV, which is four spacings of the lower half of the modes. The modes have Bose–Einstein statistics, and the structure is frozen at every temperature. Anharmonicity, the long free paths of sound waves, any electrons' heat and a film's interfaces are left out.", "known_error": "It usually reads low, and it failed its check on films. For about 55 bulk oxide glasses at room temperature, it gave a median 0.8 of the measured value, and 0.65 to 1.1 for eight in ten. About a quarter of those were measured as diffusivities, which we multiplied by our own heat capacities. For 19 oxide and nitride films the median was 0.8 too, but that range was 0.5 to 1.6, and it predicted the changes between one laboratory's films no better than assuming none. In–Zn and In–Ga–Zn oxides read 0.45 to 0.75, and no oxide of Hf or Zr could be checked. Other temperatures are nearly unchecked, and the cold values can be much lower still, as Si₃N₄'s was at 100 K.", "cautions": ["Some of these results are doubtful; see the notes after them."], "at_300_k_w_per_m_k": 1.29, "along_x_y_and_z_at_300_k_w_per_m_k": [1.42, 1.34, 1.11], "by_temperature_w_per_m_k": {"100 K": 0.507, "150 K": 0.797, "200 K": 1.01, "250 K": 1.17, "300 K": 1.29, "400 K": 1.45, "500 K": 1.54, "600 K": 1.6}, "notes_on_the_results": {"cautions": ["In this cell, halving or doubling the Gaussian changes the value at 100 K by 11%."]}}, "dielectric_response": {"method": "Perturbation theory in r²SCAN+rVV10 by our DFT code, on a shifted 2×2×2 mesh, with the ions' part from the harmonic modes at Γ. One soft mode can dominate that part in a cell.", "known_error": "These weren't themselves checked against measurements. In 356 oxide cells both constants were a median 2% above those of a method in VASP, whose static constant erred by about 25% against measured oxides. That one was 1.6 to 1.8 times too high for five of nine films with much La or Zr, and only 0.4 to 0.6 of the four highest measured constants, those of Nb₂O₅, SrTa₂O₆, LaLuO₃ and a bismuth borate.", "electronic_dielectric_constant": 3.29, "static_dielectric_constant": 7.63, "mean_born_charges_e": {"Al": 2.88, "Ca": 2.42, "N": -2.26, "O": -1.93, "Si": 3.21}}, "run_times": ["r²SCAN+rVV10 relaxation, perturbation theory with a field and Allen–Feldman sums in our DFT code (97 atoms): 371 s on 16 vCPUs (AMD EPYC)."]}